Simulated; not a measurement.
{"formula": "ScCuZn", "space_group": "P-6m2", "property": "plasma frequency and Fermi velocity", "method": {"name": "r²SCAN", "program": "The DFT code and BoltzTraP2 26.3.1", "known_error": "In our tests on 28 metals, its plasma frequencies missed the measured ones by 13% in the median and were mostly too high, most of all in the magnets Fe and FeSn, at 1.7 and 2.6 times the measured."}, "notes": ["BoltzTraP2 interpolated the bands from 330 irreducible k-points. The sums over the Fermi surface are at 300 K, without spin–orbit coupling. The plasma frequency is Drude's, unscreened. All electrons are taken to have one mean free path λ, which isn't calculated. Correlations that make electrons heavier are left out."], "values": {"plasma_frequency_eV": 4.68, "rms_fermi_velocity_1e5_m_per_s": 4.9, "resistivity_times_mean_free_path_1e-16_ohm_m2": 12.0, "lowest_plasma_frequency_eV": 4.25, "highest_plasma_frequency_eV": 5.43, "resistivity_times_mean_free_path_along_best_axis_1e-16_ohm_m2": 8.91, "resistivity_times_mean_free_path_along_worst_axis_1e-16_ohm_m2": 14.5}, "structure": {"cell": {"a": 4.264, "c": 3.08}, "sites": [["Sc", "1a", 0, 0, 0], ["Cu", "1d", "1/3", "2/3", 0.5], ["Zn", "1f", "2/3", "1/3", 0.5]], "relaxed_in": "r²SCAN", "starting_structure": "a calculated one from the Alexandria database"}, "ground_state": {"method": "r²SCAN", "program": "dft", "energy_above_hull_meV_per_atom": 34, "magnetic_order": "none"}, "notes_on_the_results": {"notes": ["The plasma frequency is 4.25 eV in the ab plane and 5.43 along c, with a root mean square of 4.68. On their own k-mesh, these sums have 0.56 states per eV and atom at the Fermi level.", "The resistivity times λ is 14.5 × 10⁻¹⁶ Ω m² in the ab plane and 8.91 along c, with a harmonic mean of 12.0.", "The remaining notes are on the crystal's structure and ground state.", "The crystal lies 34 meV per atom above another structure of this formula, one from OQMD in space group P-62m."]}, "run_times": {"this_property": ["r²SCAN single point with band energies, 3 runs (3 atoms, 1,053 k-points): from 13 s (bands at 128 k-points) to 23 s (bands at 320 k-points) on 4 vCPUs (Intel Xeon), summing to 50 s.", "BoltzTraP2, band interpolation and Boltzmann transport, 2 runs (3 atoms, 4 bands): 11 s (128 irreducible k-points) and 11 s (330 irreducible k-points) on 4 vCPUs (Intel Xeon).", "Together these used 4.8 vCPU-minutes."]}}